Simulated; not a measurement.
{"formula": "Zr3SnN2", "space_group": "P6_3/mmc", "property": "electric field gradients and quadrupole couplings", "method": {"name": "r²SCAN", "program": "dft", "known_error": "In our tests on 74 crystals, 83 quadrupole couplings of various elements lay typically 10% from the measured ones, and within 25% four times in five, though small ones can be far off."}, "notes": ["The gradients are for atoms at rest. Vzz is the tensor's principal value of largest size. A coupling is the size of eQVzz/h, for the isotope's tabulated quadrupole moment Q (Stone, IAEA, INDC(NDS)-0833, 2021). A site's number counts its element's sites in the structure's order.", "Spin–orbit coupling is left out, which can move the gradients at and beside Sn. In our tests it moved some heavy elements' by next to nothing, and Bi's in Bi₂Se₃ by over half."], "caution": "Some of these results are doubtful; see the notes after them.", "values": {"sites": {"Zr1": {"Vzz_1e21_V_per_m2": -0.09, "asymmetry": 0.0, "isotope": "91Zr", "quadrupole_coupling_size_MHz": 0.39, "highest_NQR_line_MHz": 0.117}, "Zr2": {"Vzz_1e21_V_per_m2": 2.02, "asymmetry": 0.0, "isotope": "91Zr", "quadrupole_coupling_size_MHz": 8.58, "highest_NQR_line_MHz": 2.57}, "Sn": {"Vzz_1e21_V_per_m2": -29.2, "asymmetry": 0.0}, "N": {"Vzz_1e21_V_per_m2": -0.35, "asymmetry": 0.0, "Vzz_axis": "along c", "isotope": "14N", "quadrupole_coupling_size_MHz": 0.174, "highest_NQR_line_MHz": 0.131}}}, "structure": {"cell": {"a": 3.245, "c": 20.311}, "sites": [["Zr", "2a", 0, 0, 0], ["Zr", "4f", "1/3", "2/3", 0.1304], ["Sn", "2b", 0, 0, 0.25], ["N", "4f", "1/3", "2/3", 0.5636]], "relaxed_in": "r²SCAN", "starting_structure": "a calculated one from the Open Quantum Materials Database"}, "ground_state": {"method": "r²SCAN", "program": "dft", "energy_above_hull_meV_per_atom": 42, "magnetic_order": "none"}, "notes_on_the_results": {"notes": ["By Löwdin's projections, N's p orbital along the axis of Vzz holds 1.42 electrons, and the two across it 1.40 each on average. These counts move charge from anions to cations, so they compare only between sites with like neighbours, and to about 0.03 electron. In our tests an imbalance of under 0.2 electron followed the gradient poorly.", "At Zr1, Zr2 and Sn, a coarser mesh of k-points may change the gradient by up to a quarter, or by 0.04 × 10²¹ V/m² where it is small."]}, "run_times": {"this_property": ["r²SCAN single point with electric field gradients (12 atoms, 1,600 k-points): 8 s on 16 vCPUs (AMD EPYC).", "r²SCAN single point with electric field gradients (12 atoms, 675 k-points): 13 s on 4 vCPUs (AMD EPYC).", "r²SCAN single point (12 atoms, 675 k-points): 19 s on 4 vCPUs (AMD EPYC).", "Together these used 4.3 vCPU-minutes."]}}